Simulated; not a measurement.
{"formula": "MgMnAu2", "space_group": "P4/mmm", "property": "relaxed structure and formation energy", "method": {"name": "r²SCAN", "program": "our DFT code", "known_error": "On magnetic metals in our tests, it missed measured formation enthalpies by 0.08 eV per atom and volumes by 2% on average. Its competing phases and elements may have used any of our builds. Put on one zero, their energies agreed within 0.13 meV per atom in nine of ten, but about one magnetic run in fifty ended in another state."}, "notes": ["A learned potential took the relaxation's first steps, and DFT finished it. No distortion of lower symmetry was looked for, except any that an order of spins or orbitals brings, so the crystal may be unstable against one.", "The values with spin–orbit coupling rest on a further run, with no atom moved and the spins started along c. All the others leave it out. In our tests on six compounds, our DFT code and VASP differed by 0.01 eV per atom on average in the coupling's effect on the formation energy.", "The hull is built from a list of measured and predicted phases of these elements, in the same method. Most of those were relaxed by a learned potential and then loosely by DFT, which in a few left the potential's cell as it was.", "In our tests the cohesive energies of 22 transition metals missed by 0.4 eV per atom on average, and a compound carries its elements' errors in proportion.", "The states at the Fermi level are averaged over about 0.1 eV.", "The formation energy is relative to hcp Mg, antiferromagnetic δ-Mn (lower in r²SCAN than its usual form) and fcc Au.", "r²SCAN can give a metal moments that are too large, or that the real one lacks, and can choose the wrong order."], "values": {"formation_energy_eV_per_atom": -0.482, "energy_above_hull_meV_per_atom": 0, "cohesive_energy_eV_per_atom": 3.43, "band_gap_eV": 0.0, "states_at_fermi_level_per_eV_per_atom": 0.29, "unenhanced_sommerfeld_coefficient_mJ_per_K2_per_mol_of_atoms": 0.69, "density_g_per_cm3": 11.65, "volume_Å3_per_atom": 16.87, "magnetic_order": "antiferromagnetic", "kind_of_order_is_decided_in_this_method": true, "net_moment_μB_per_formula_unit": 0.0, "formation_energy_with_spin_orbit_eV_per_atom": -0.496, "band_gap_with_spin_orbit_eV": 0.0, "states_at_fermi_level_with_spin_orbit_per_eV_per_atom": 0.29, "dimensions_of_bonding": 3, "is_polar": false, "nearest_neighbours_Å": {"Mg–Au": 2.8, "Mn–Au": 2.8}, "neighbours": {"Mg": "8 Au at 2.80 Å and 4 Mn at 3.18 Å", "Mn": "8 Au at 2.80 Å and 4 Mg at 3.18 Å", "Au": "4 Mg at 2.80 Å, 4 Mn at 2.80 Å and 4 Au at 3.18 Å"}, "shortest_distances_of_other_pairs_Å": {"Mg–Mg": 3.33, "Mn–Mn": 3.33}, "lowest_mixture_of_other_formulas": [{"formula": "MgAu", "space_group": "Pm-3m", "share_of_atoms": 0.5, "formation_energy_eV_per_atom": -0.61, "structure_is_from": "the Materials Project"}, {"formula": "MnAu", "space_group": "P4/mmm", "share_of_atoms": 0.5, "formation_energy_eV_per_atom": -0.345, "structure_is_from": "the Materials Project"}], "energy_above_that_mixture_meV_per_atom": -5}, "structure": {"cell": {"a": 4.502, "c": 3.328}, "sites": [["Mg", "1a", 0, 0, 0], ["Mn", "1c", 0.5, 0.5, 0], ["Au", "2e", 0, 0.5, 0.5]], "relaxed_in": "r²SCAN", "before_relaxation": {"source": "a calculated one from the Alexandria database", "space_group": "P4/mmm", "cell": {"a": 4.604, "c": 3.245}, "sites": [["Mg", "1a", 0, 0, 0], ["Mn", "1c", 0.5, 0.5, 0], ["Au", "2e", 0, 0.5, 0.5]]}}, "notes_on_the_results": {"notes": ["Another structure of this formula, one built by analogy with a form of MnAu₂Zn, in space group Fm-3m, lies 27 meV per atom above the crystal."]}, "run_times": {"relaxation_and_ground_state": ["The learned potential PET-OMat, first guess at the structure, which DFT may not use (4 atoms): 12 s on 4 vCPUs (AMD EPYC).", "Our DFT code, r²SCAN single point, 11 runs (spin-polarised): from 6 s (4 atoms, 175 k-points) to 47 s (16 atoms, 128 k-points, light settings) on 4 vCPUs (Intel Xeon), summing to 3.4 min.", "Our DFT code, r²SCAN single point (16 atoms, 128 k-points, spin-polarised, light settings): 12 s on 16 vCPUs (Intel Xeon).", "Our DFT code, r²SCAN relaxation (4 atoms, 512 k-points, spin-polarised, 6 steps): 17 s on 4 vCPUs (Intel Xeon).", "Our DFT code, r²SCAN relaxation, 2 runs (spin-polarised): 19 s (8 atoms, 256 k-points, 6 steps) and 29 s (4 atoms, 3,146 k-points, 8 steps) on 16 vCPUs (Intel Xeon).", "Our DFT code, r²SCAN single point with band energies (8 atoms, 648 k-points, bands at 165 k-points, spin-polarised): 15 s on 16 vCPUs (Intel Xeon).", "Our DFT code, r²SCAN single point with density of states (8 atoms, 225 k-points, 1,800-point k-mesh for the density of states, spin-polarised): 7 s on 16 vCPUs (AMD EPYC).", "Our DFT code, r²SCAN+SOC single point with density of states (8 atoms, 225 k-points, 1,800-point k-mesh for the density of states): 52 s on 16 vCPUs (Intel Xeon).", "Together these used 51 vCPU-minutes."]}}